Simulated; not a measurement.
{"formula": "C2H6O2N4", "space_group": "P2_1/c", "property": "Bader charges", "method": {"name": "r²SCAN+rVV10, with Bader's analysis of the density", "program": "our DFT code", "known_error": "In our tests on over 100 crystals, our DFT code's and VASP's mean charges of an element differed by 0.01 e in the median, and by about 0.3 e at most, in perchlorates, where our DFT code's match a calculation with all the electrons."}, "notes": ["Sites are numbered by element in the order of the structure's list, and are given only where an element's atoms differ by 0.05 e or more.", "A Bader charge is not an oxidation state: in a salt it's usually smaller, and in an alloy it also counts how the atoms share the space.", "Our own script averages the atoms' charges, and gives any maximum of the density on a bond between two like atoms of a non-metal or metalloid to those atoms.", "The remaining notes are on the crystal's structure and ground state.", "In a crystal of molecules, the gap in r²SCAN+rVV10 was typically 35 to 45% narrower than by G₀W₀ in our tests."], "values": {"mean_charges_e": {"C": 1.55, "H": 0.46, "O": -1.26, "N": -0.84}, "charges_of_unlike_sites_e": {"H1": 0.52, "H2": 0.45, "H3": 0.43, "N1": -0.94, "N2": -0.73}, "mean_basin_volumes_Å3": {"C": 4.9, "H": 2.8, "O": 15.5, "N": 12.9}}, "structure": {"cell": {"a": 3.509, "b": 14.182, "c": 5.042, "beta": 119.46}, "sites": [["C", "4e", 0.0946, 0.0485, 0.0063], ["H", "4e", 0.1569, 0.0648, 0.4301], ["H", "4e", 0.3125, 0.2128, 0.1107], ["H", "4e", 0.3169, 0.6857, 0.0357], ["O", "4e", 0.1328, 0.082, 0.7927], ["N", "4e", 0.2106, 0.0932, 0.2657], ["N", "4e", 0.3549, 0.1868, 0.313]], "relaxed_in": "r²SCAN+rVV10", "starting_structure": "a measured one from the Crystallography Open Database"}, "ground_state": {"method": "r²SCAN+rVV10", "program": "our DFT code", "energy_above_hull_meV_per_atom": 222, "magnetic_order": "none"}, "notes_on_the_results": {"notes": ["The remaining notes are on the crystal's structure and ground state.", "Its volume ends 7% smaller than in the measured structure from which it began. The calculation leaves out thermal and zero-point expansion."]}, "run_times": {"this_property": ["Our DFT code, r²SCAN+rVV10 single point with Bader charges (28 atoms, 192 k-points): 11 s on 16 vCPUs (AMD EPYC)."]}}